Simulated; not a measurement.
{"formula": "LiHgZn2F8", "space_group": "Cmmm", "property": "effective masses", "method": {"name": "r²SCAN without spin–orbit coupling or phonons, as the bare bands' conductivity masses, averaged over each edge's carriers at 300 K", "program": "The DFT code and BoltzTraP2 26.3.1"}, "notes": ["A carrier's mass is the harmonic mean over directions.", "The distance to the next band is the least at one k-point, among the states within 0.1 eV of the edge.", "Spin–orbit coupling on its heavy atoms can change the masses markedly.", "The moments are held in their order, which a real crystal may have lost at 300 K. Another order, even of nearly the same energy, can halve or double a heavy mass.", "Values are capped at 50 mₑ. A heavier mass is only rough, and the interpolation's noise can make it far too light.", "The remaining notes are on the crystal's structure and ground state.", "r²SCAN can choose the wrong magnetic order, or give one to a crystal that really has none."], "caution": "Some of these results are doubtful; see the notes after them.", "values": {"electron_mass_mₑ": 19, "electron_masses_by_direction_mₑ": {"along a": 10, "along c": 17, "along b": "over 50"}, "electron_density_of_states_mass_mₑ": 24, "effective_density_of_conduction_states_at_300_K_per_cm3": 2.9e+21, "distance_to_the_next_conduction_band_of_its_spin_eV": 3.55, "hole_mass_mₑ": 3.0, "hole_masses_by_direction_mₑ": {"along b": 1.4, "along c": 5.2, "along a": 16}, "hole_density_of_states_mass_mₑ": 12, "effective_density_of_valence_states_at_300_K_per_cm3": 1e+21, "distance_to_the_next_valence_band_of_its_spin_eV": 0.0}, "structure": {"cell": {"a": 6.804, "b": 7.123, "c": 6.179}, "sites": [["Li", "2a", 0, 0, 0], ["Hg", "2d", 0, 0, 0.5], ["Zn", "4l", 0, 0.5, 0.2387], ["F", "4i", 0, 0.3116, 0], ["F", "4j", 0, 0.327, 0.5], ["F", "8o", 0.1995, 0, 0.2383]], "relaxed_in": "r²SCAN", "starting_structure": "a calculated one from the Alexandria database"}, "ground_state": {"method": "r²SCAN", "program": "dft", "energy_above_hull_meV_per_atom": 34, "magnetic_order": "antiferromagnetic"}, "notes_on_the_results": {"notes": ["Electrons: 10.1 mₑ along a, 17.2 along c and 430 along b, with a harmonic mean of 18.8. Their density-of-states mass, with all bands and valleys, is 23.9 mₑ. At the edge's own wavevector, the next band of its spin lies 4.31 eV higher. Among the states within 0.1 eV of the edge, that vertical distance falls to about 3.55 eV.", "The gap of these bands, 0.29 eV, is well under HSE06's, 1.39, so their edges may be other states than the real ones, or have other shapes.", "The magnetic cell is twice as large as the crystal's primitive cell. That folds the bands, so the next band can be the same one, brought from another wavevector.", "The remaining notes are on the crystal's structure and ground state.", "In r²SCAN, a gap as narrow as this crystal's is often half the real one, or less."], "on_the_method": {"known_error": "We have no test on magnets or on bands as narrow as its electrons' and holes', whose masses depend strongly on the functional, and whose real carriers often hop as small polarons."}}, "run_times": {"this_property": ["r²SCAN single point with band energies, 7 runs (24 atoms, 384 k-points, spin-polarised): from 40 s (bands at 290 k-points) to 1.8 min (bands at 93 k-points) on 16 vCPUs, summing to 8.0 min.", "BoltzTraP2, band interpolation and Boltzmann transport (24 atoms, 12 bands, 677 irreducible k-points): 48 s on 4 vCPUs (AMD EPYC).", "Together these used 2.2 vCPU-hours."]}}